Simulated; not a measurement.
{"formula": "MgCd2O3", "space_group": "Cc", "property": "elastic stiffness", "method": {"name": "r²SCAN, from the stresses under strains of about 1% with the atoms relaxed, at 0 K", "program": "dft", "known_error": "In our tests of r²SCAN on semiconductors and insulators without moments, the bulk modulus was typically 6% from the measured one (167 crystals), and the shear modulus 4%, mostly too high (57)."}, "notes": ["The constants are the independent ones, in Voigt's notation, with x along a and y in the plane of a and b.", "The first three moduli are a polycrystal's, as Hill's means of Reuss's and Voigt's bounds, and they give the sound speeds and the Debye temperature. The hydrostatic bulk modulus is a single crystal's, in the limit of zero pressure. The minimum conductivity is Cahill's estimate of what vibrations alone would carry in the same solid fully disordered, at high temperature, and isn't the crystal's.", "An elastically stable crystal can still have unstable vibrations.", "The remaining notes are on the crystal's structure and ground state.", "The gap of an oxide of Zn, Cd, In or tetravalent Sn in r²SCAN is often half the real one."], "caution": "Some of these results are doubtful; see the notes after them.", "values": {"bulk_modulus_GPa": 112, "shear_modulus_GPa": 25.6, "young_modulus_GPa": 71.4, "poisson_ratio": 0.39, "elastically_stable": true, "elastic_constants_GPa": {"C11": 160, "C12": 96.9, "C13": 80.2, "C22": 163, "C23": 84.5, "C33": 164, "C44": 24.0, "C55": 21.4, "C66": 32.7, "C15": 17.9, "C25": -13.0, "C35": 1.3, "C46": -15.1}, "density_g_per_cm3": 5.63, "hydrostatic_bulk_modulus_GPa": 112, "bulk_modulus_bounds_GPa": [112, 112], "shear_modulus_bounds_GPa": [20.5, 30.7], "universal_anisotropy_index": 2.5, "bulk_over_shear_modulus": 4.37, "young_moduli_along_x_y_z_GPa": [67.1, 69.6, 112], "linear_compressibilities_along_x_y_z_per_TPa": [3.42, 2.27, 3.27], "longitudinal_sound_speed_km_per_s": 5.09, "transverse_sound_speed_km_per_s": 2.13, "mean_sound_speed_km_per_s": 2.41, "debye_temperature_K": 294, "minimum_lattice_thermal_conductivity_W_per_m_K": 0.87}, "structure": {"cell": {"a": 5.968, "b": 10.457, "c": 5.924, "beta": 108.53}, "sites": [["Mg", "4a", 0, 0.0795, 0], ["Cd", "4a", 0.0026, 0.2433, 0.4986], ["Cd", "4a", 0.4964, 0.0841, 0.4985], ["O", "4a", 0.1088, 0.0676, 0.3522], ["O", "4a", 0.1174, 0.2349, 0.8893], ["O", "4a", 0.1526, 0.4147, 0.3887]], "relaxed_in": "r²SCAN", "starting_structure": "a calculated one from the Alexandria database"}, "ground_state": {"method": "r²SCAN", "program": "dft", "energy_above_hull_meV_per_atom": 108, "magnetic_order": "none"}, "notes_on_the_results": {"notes": ["The crystal is so anisotropic that its polycrystal's shear modulus, and what follows from that, is only a rough guide.", "The remaining notes are on the crystal's structure and ground state.", "Another structure of this formula, one from Alexandria in space group Cmc2_1, lies 23 meV per atom below the crystal."]}, "run_times": {"this_property": ["r²SCAN relaxation in a fixed cell for the elastic constants, 8 runs (12 atoms, 5×5×5 k-mesh): from 16 s to 31 s (both of those: 4 steps) on 16 vCPUs (AMD EPYC), summing to 3.0 min."]}}